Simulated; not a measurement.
{"reaction": "ZrCl4 + H2S → ZrCl3(SH) + HCl", "what": "Exchange of Cl in zirconium tetrachloride with H2S, in the gas", "ligands": {"SH": "sulfanyl"}, "about": "Each species is calculated as one uncharged molecule in vacuum, in its lowest form found, whatever its form in a real solid, liquid or vapour. Molecules are chosen to fill series, and some have never been made.", "series": ["Exchange of Cl in MCl4 with H2S, in the gas", "Exchange of X in ZrX4 with H2S, in the gas", "Exchange of Cl in ZrCl4 with a co-reactant, in the gas"], "method": {"program": "The DFT code, in Gaussian basis sets, with all electrons and scalar relativity (X2C).", "structures": "Shapes, conformers and spins were searched with the learned potential OrbMol-v2. The lowest few of each spin were then relaxed in PBE0-D3(BJ), which also gave the harmonic vibrations. That used x2c-TZVPPall on C and H, and the energies' basis on other atoms.", "energies": "Single points on those structures, each with a search for lower electronic states, in x2c-TZVPPall (quadruple zeta from K on) with added diffuse functions, and with no counterpoise correction. Open shells are unrestricted, and so is a singlet where that lowers it. Each species has the spin that is lowest in ωB97M-V, which is the main method. ωB97M(2) is a double hybrid.", "CCSD(T)": "On restricted Hartree–Fock orbitals, in x2c-TZVPPall, plus MP2's change on going to x2c-QZVPPall with added diffuse functions. Hf to Hg instead have cc-pwCVTZ-PP and cc-pwCVQZ-PP, with core potentials. The valence is correlated, with any shells just under it, and the rest is frozen. It isn't extrapolated to a complete basis.", "thermal_terms": "An ideal gas at 1 bar, of rigid rotors with PBE0-D3(BJ)'s unscaled harmonic vibrations. The entropy of modes under about 100 cm⁻¹ is damped by Grimme's formula. Only one conformer counts, so entropies and free energies of floppy molecules are rough. All the methods share these terms, and the spin–orbit shift.", "charges_and_bond_orders": "Intrinsic charges and spin populations come from the DFT code's own form of intrinsic atomic orbitals, and bond orders are Wiberg–Mayer indices in similar orbitals.", "spin_orbit_coupling": "Its shift is that of self-consistent two-component PBE0, in a triple-zeta basis with spin–orbit core potentials on heavy atoms. A light degenerate radical has its first-order lowering instead, and a free F, Cl or Br atom has its hydride's shift plus that lowering (an atom's from the DFT code's built-in PBE atom)."}, "check_against_measurements": "This reaction counts as unchecked, as the check had too few cases like it. On 30 measured exchange enthalpies (nearly all the mean, per ligand, of replacing all of a centre's halides, methyls or hydrides with HF or water), ωB97M-V is off by a mean of 5 kJ/mol (11%), and passes the marks that were set beforehand.", "check_of_the_search": "Of 139 random reactions that were searched again, with 2.5 times the effort and other random starts, 0 of 263 species and 2 of 32 saddles came out over 4 kJ/mol lower. The largest fall in a barrier was 41 kJ/mol (13%). The reaction enthalpies moved by a mean of 0.1 kJ/mol (0.04%). That leaves out 1 whose repeat hadn't ended.", "products_less_reactants": {"enthalpy_at_298_K_kJ_per_mol": {"ωB97M-V": 66.7, "PBE0-D3(BJ)": 62.1, "r²SCAN-D4": 64.7, "ωB97M(2)": 65.0, "CCSD(T)": 63.4}, "agreement": "The 5 values agree on its sign. They span 5 kJ/mol, or 7% of ωB97M-V's.", "its_parts_kJ_per_mol": {"ωB97M-V electronic energy": 68.1, "spin–orbit shift": 0.0, "PBE0-D3(BJ) zero-point energy": -2.8, "heating to 298 K": 1.5}, "PBE0-D3(BJ)_entropy_at_298_K_J_per_mol_K": 19, "ωB97M-V_Gibbs_energy_at_1_bar_kJ_per_mol": {"298 K": 61, "500 K": 57, "700 K": 54}, "D3(BJ)_dispersion's_part_of_PBE0's_value_kJ_per_mol": -2.0}, "barrier": {"path": "One step, in the reactant's spin, in which one molecule of the co-reactant binds to the centre, and passes a hydrogen to the leaving ligand's donor atom. No other mechanism was searched, and one may be faster. Any complex of the two reactants isn't calculated here. Where a Lewis acid meets a base such as NH3 or H2O, the barrier from their complex can be higher by 100 kJ/mol or more.", "search": "It's the lowest found in 16 tries with the learned potential OrbMol-v2, refined in PBE0-D3(BJ). It was followed downhill to both sides in PBE0-D3(BJ) too.", "check_against_measurements": "This kind of step is unchecked, as the check had no such case. A check on 9 measured activation energies (of β-hydride elimination from alkyls of B, Al and Ga, and of the decay of SiH4, Si2H6 and GeH4) missed its marks, as only 5 gave a saddle in PBE0. With ωB97M-V added for such saddles, 9 of the same cases give one, and ωB97M-V is off by a mean of 10 kJ/mol (6.3%), and most on Si2H6, whose saddle lies under its products. Its changes between like molecules are 83% off, and too few are clear for a verdict.", "notes": ["In enthalpy the saddle lies below the separate products, so parting those takes more than this barrier."], "from_the_separate_reactants_to_the_saddle_without_tunnelling": {"enthalpy_at_298_K_kJ_per_mol": {"ωB97M-V": 65.2, "PBE0-D3(BJ)": 48.8, "r²SCAN-D4": 49.1, "ωB97M(2)": 65.7, "CCSD(T)": 65.7}, "agreement": "The 5 values agree on its sign. They span 17 kJ/mol, or 26% of ωB97M-V's.", "its_parts_kJ_per_mol": {"ωB97M-V electronic energy": 70.0, "spin–orbit shift": 0.0, "PBE0-D3(BJ) zero-point energy": -1.5, "heating to 298 K": -3.4}, "PBE0-D3(BJ)_entropy_at_298_K_J_per_mol_K": -133, "ωB97M-V_Gibbs_energy_at_1_bar_kJ_per_mol": {"298 K": 105, "500 K": 132, "700 K": 159}, "D3(BJ)_dispersion's_part_of_PBE0's_value_kJ_per_mol": -13.6}, "saddle_in_PBE0-D3(BJ)": {"imaginary_wavenumber_cm⁻¹": 169, "breaking": [{"bond": "S–H", "length_Å": 1.831, "order": 0.31}, {"bond": "Zr–Cl", "length_Å": 2.783, "order": 0.3}], "forming": [{"bond": "Cl–H", "length_Å": 1.422, "order": 0.61}, {"bond": "Zr–S", "length_Å": 2.563, "order": 0.72}], "moving_hydrogen's_intrinsic_charge_e": 0.19, "centre's_intrinsic_charge_e": 1.23, "atoms_Å": "Zr 0.000 0.000 0.000; Cl 1.501 -1.767 0.021; Cl -0.921 -0.222 -2.121; Cl 1.231 0.881 2.336; Cl -1.915 -0.263 1.284; S 0.875 2.372 -0.423; H 1.191 1.863 1.308; H -0.357 2.881 -0.231"}}, "rates": {"method": "Transition-state theory for this one path, with no tunnelling or recrossing, for a free precursor molecule in 100 Pa of the co-reactant. It's capped where the step or its reverse would outrun the collisions of hard spheres 5 Å across. Where the two bind by over about 90 kJ/mol, most of the precursor can be held as their complex, and reacts more slowly than this. It's the forward rate alone, in the high-pressure limit, so a small molecule at a reactor's pressure can be far slower, and a surface far faster. The rates aren't checked against measurements, and an error of 10 kJ/mol changes one 8-fold at 300 °C. The methods share their entropies, whose error can be tenfold too, and isn't in the spread.", "200 °C": {"log10_of_the_rate_per_s": {"ωB97M-V": -4.2, "PBE0-D3(BJ)": -2.4, "r²SCAN-D4": -2.4, "ωB97M(2)": -4.3, "CCSD(T)": -4.3}, "spread_across_methods_in_powers_of_ten": 1.9, "in_ωB97M-V": {"set_by": "the saddle", "ΔH_kJ_per_mol": 66, "log10_of_the_prefactor_of_exp(−ΔH/RT)_per_s": 3.1}}, "300 °C": {"log10_of_the_rate_per_s": {"ωB97M-V": -2.9, "PBE0-D3(BJ)": -1.4, "r²SCAN-D4": -1.4, "ωB97M(2)": -2.9, "CCSD(T)": -2.9}, "spread_across_methods_in_powers_of_ten": 1.5, "in_ωB97M-V": {"set_by": "the saddle", "ΔH_kJ_per_mol": 67, "log10_of_the_prefactor_of_exp(−ΔH/RT)_per_s": 3.2}}, "400 °C": {"log10_of_the_rate_per_s": {"ωB97M-V": -1.9, "PBE0-D3(BJ)": -0.7, "r²SCAN-D4": -0.7, "ωB97M(2)": -2.0, "CCSD(T)": -2.0}, "spread_across_methods_in_powers_of_ten": 1.3, "in_ωB97M-V": {"set_by": "the saddle", "ΔH_kJ_per_mol": 68, "log10_of_the_prefactor_of_exp(−ΔH/RT)_per_s": 3.4}}}, "species": [{"species": "ZrCl4", "name": "zirconium tetrachloride", "formula": "Cl4Zr", "spin": "singlet", "starts_relaxed": {"by the learned potential": 16, "by DFT, until clearly higher": 3}, "in_PBE0-D3(BJ)": {"bonds_to_the_centre": [{"ligand": "Cl", "count": 4, "distances_Å": {"Zr–Cl": 2.316}, "bond_order": 1.06, "relaxed_force_constant_N_per_m": 249, "ligand's_intrinsic_charge_e": -0.32}], "angles_degrees": {"Cl–Zr–Cl": [109, 110]}, "centre's_charge_e": {"intrinsic": 1.26, "Bader": 2.37}, "dipole_moment_D": 0.0, "highest_filled_level_eV": -9.71, "orbital_gap_eV": 7.02, "zero_point_energy_kJ_per_mol": 13.0, "entropy_at_298_K_J_per_mol_K": 363, "strongest_harmonic_infrared_bands_[cm⁻¹,km/mol]": [[105, 8], [427, 352]], "atoms_Å": "Zr 0.000 0.000 0.000; Cl 0.553 -2.246 0.125; Cl 0.096 0.698 -2.206; Cl 1.498 1.234 1.263; Cl -2.144 0.314 0.816"}}, {"species": "H2S", "name": "hydrogen sulfide", "formula": "H2S", "smiles": "S", "spin": "singlet"}, {"species": "ZrCl3(SH)", "name": "trichloro(sulfanyl)zirconium", "formula": "HCl3SZr", "spin": "singlet", "starts_relaxed": {"by the learned potential": 24, "by DFT, until clearly higher": 3}, "in_PBE0-D3(BJ)": {"bonds_to_the_centre": [{"ligand": "Cl", "count": 3, "distances_Å": {"Zr–Cl": 2.323}, "bond_order": 1.04, "relaxed_force_constant_N_per_m": 242, "ligand's_intrinsic_charge_e": -0.33}, {"ligand": "SH", "count": 1, "distances_Å": {"Zr–S": 2.412}, "bond_order": 1.12, "relaxed_force_constant_N_per_m": 206, "ligand's_intrinsic_charge_e": -0.25}], "angles_degrees": {"Cl–Zr–Cl": [108, 112], "Cl–Zr–S": [106, 109]}, "centre's_charge_e": {"intrinsic": 1.22, "Bader": 2.31}, "dipole_moment_D": 0.63, "highest_filled_level_eV": -8.28, "orbital_gap_eV": 5.51, "zero_point_energy_kJ_per_mol": 32.0, "entropy_at_298_K_J_per_mol_K": 401, "strongest_harmonic_infrared_bands_[cm⁻¹,km/mol]": [[127, 11], [394, 71], [422, 227], [502, 24], [2665, 9]], "atoms_Å": "Zr 0.000 0.000 0.000; Cl 1.855 0.984 0.994; Cl -0.521 -1.940 1.168; Cl -1.801 1.449 -0.133; S 0.542 -0.573 -2.279; H 1.569 -1.332 -1.845"}}, {"species": "HCl", "name": "hydrogen chloride", "formula": "HCl", "smiles": "Cl", "spin": "singlet"}], "run_times": ["search over shapes, conformers and spins, with the learned potential OrbMol-v2, 4 runs (2 to 6 atoms): 9 to 35 s each on 4 vCPUs (AMD EPYC).", "PBE0-D3(BJ) relaxations and vibrations, in the DFT code, 4 runs (2 to 6 atoms): 4 to 573 s each on 4 vCPUs (AMD EPYC).", "single points in four functionals, with PBE0's charges and bond orders, in the DFT code, 5 runs (2 to 8 atoms): 8 to 126 s each on 4 vCPUs (AMD EPYC).", "PBE0 single points without and with spin–orbit coupling, in the DFT code, 5 runs (2 to 8 atoms): 3 to 21 s each on 4 vCPUs (AMD EPYC).", "CCSD(T) in a triple-zeta basis, and MP2 in a quadruple-zeta one, in the DFT code (5 atoms): 30 s on 8 vCPUs (AMD EPYC).", "CCSD(T) in a triple-zeta basis, and MP2 in a quadruple-zeta one, in the DFT code, 2 runs (2 to 3 atoms): 3 to 7 s each on 4 vCPUs (AMD EPYC).", "CCSD(T) in a triple-zeta basis, and MP2 in a quadruple-zeta one, in the DFT code, 2 runs (6 to 8 atoms): 36 to 99 s each on 16 vCPUs (AMD EPYC).", "search for the saddle point, with the learned potential OrbMol-v2 (8 atoms): 70 s on 4 vCPUs (AMD EPYC).", "PBE0-D3(BJ) saddle search and vibrations, in the DFT code (8 atoms): 849 s on 4 vCPUs (AMD EPYC)."]}